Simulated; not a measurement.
{"series": "Knocking atoms off a rearranged form of amorphous Si₃N₄ with NH₂ and NH, then modified (added HCl: 1 in the cell, or 0.9 per nm²), along the normal", "what_changes": "the kicked atoms", "about": "These values are gathered from the members' own records, and the series may have further members that aren't given here. A pair of members is compared in the methods that have both. The methods disagree on it if two put it in opposite orders, each by more than any stated margin, and it's otherwise too close to tell if one is within that margin. Signs are counted likewise. A percentage is null where the mean size is within the margin. Agreement between methods doesn't show that they're right.", "quantities": [{"quantity": "the least kick that takes it off, in eV", "methods_and_checks": ["Molecular dynamics in r²SCAN in VASP, on few k-points, with each threshold found to within 3%. Where surfaces are compared, each has one site, chosen for its few bonds to the host, and beside a foreign atom if any is. It needn't be the easiest site. A group's atoms all get the same velocity, and the threshold for a recoil of just one of them could be quite different. A sample was searched again in other functionals. Three thresholds in r²SCAN were checked against electron-beam damage. A threshold's largest part is the energy to free an atom, which was checked by 24 elements' cohesive energies, without zero-point or spin–orbit terms. In r²SCAN those are a mean of 0.36 eV (6%) off, and the differences between elements 0.51 eV (25%), of which 94% have the right sign. The three thresholds meet the marks that were set beforehand, and those differences miss theirs, of 20%. Neither check has a surface of this sort, so it's unchecked."], "members": [{"member": "Cl from atom 104, with 1 bond to Si", "note": "Its own record lists doubts.", "r²SCAN": 5.87}, {"member": "SiCl from atom 72, with 3 bonds to N", "note": "Si leaves. A weaker kick tears the group apart, so this doesn't show how strongly its leading atom is held. Its own record lists doubts.", "r²SCAN": 31.1}]}, {"quantity": "the frozen removal energy, in eV", "methods_and_checks": ["In VASP, on few k-points. The energy to take the kicked atoms far away with every atom frozen, theirs and the slab's, as single points on the r²SCAN structure. The slab and the free atoms are each neutral, and each the lowest that a few starting spins led to. The other methods start from r²SCAN's electronic states, and only rVV10 has long-range dispersion. Nothing relaxes, so it's more than a desorption energy. It can't be measured."], "members": [{"member": "Cl from atom 104, with 1 bond to Si", "note": "Its own record lists doubts.", "r²SCAN": 5.01, "r²SCAN+rVV10": 5.13, "PBEsol": 5.26, "RPBE": 4.66, "HSE06": 4.99}, {"member": "SiCl from atom 72, with 3 bonds to N", "note": "Its own record lists doubts.", "r²SCAN": 12.19, "r²SCAN+rVV10": 12.47, "PBEsol": 12.57, "RPBE": 10.96, "HSE06": 12.33}], "agreement": {"margin": 0.1, "all methods": {"on_each_member's_sign": {"agree": 2, "disagree": 0}, "on_each_pair's_order": {"agree": 1, "disagree": 0}}, "r²SCAN+rVV10 against r²SCAN": {"on_each_member's_sign": {"agree": 2, "disagree": 0}, "on_each_pair's_order": {"agree": 1, "disagree": 0}, "mean_difference": 0.2, "mean_absolute_difference_as_percent_of_the_mean_size": 2.3, "mean_absolute_difference_in_changes_between_members_as_percent_of_their_mean_size": 2.2}, "PBEsol against r²SCAN": {"on_each_member's_sign": {"agree": 2, "disagree": 0}, "on_each_pair's_order": {"agree": 1, "disagree": 0}, "mean_difference": 0.315, "mean_absolute_difference_as_percent_of_the_mean_size": 3.7, "mean_absolute_difference_in_changes_between_members_as_percent_of_their_mean_size": 1.8}, "RPBE against r²SCAN": {"on_each_member's_sign": {"agree": 2, "disagree": 0}, "on_each_pair's_order": {"agree": 1, "disagree": 0}, "mean_difference": -0.79, "mean_absolute_difference_as_percent_of_the_mean_size": 9.2, "mean_absolute_difference_in_changes_between_members_as_percent_of_their_mean_size": 12.3}, "HSE06 against r²SCAN": {"on_each_member's_sign": {"agree": 2, "disagree": 0}, "on_each_pair's_order": {"agree": 1, "disagree": 0}, "mean_difference": 0.06, "mean_absolute_difference_as_percent_of_the_mean_size": 0.9, "mean_absolute_difference_in_changes_between_members_as_percent_of_their_mean_size": 2.2}}}]}